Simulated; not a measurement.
{"formula": "RbIO2F2", "space_group": "Pca2_1", "property": "spontaneous polarisation and its reversal", "method": {"name": "r²SCAN, by the Berry phase along a path from a relaxed non-polar structure, at 0 K", "program": "The DFT code, with our own scripts for that structure, the path, the branch and the barrier", "known_error": "No measurement tests this route's polarisation, but those of 22 ferroelectric phases were typically 28% from the measured ones in our tests."}, "notes": ["The polarisation by this route is the change from the reference, a non-polar structure halfway to the reversed crystal, on the one branch that the Berry phase follows over 7 points of a path from there to the crystal, which are interpolated and not relaxed. It is the charge that this route carries, and one that moves other atoms, or turns whole molecules, can give another size or the opposite sign.", "The reference was relaxed with its symmetry held, and is given with its own axes, origin and order of sites.", "The reference is the top of the path. Another route could be easier.", "The ideal field comes from the path's steepest slope of the energy against the polarisation, with the whole crystal turning over at once. Real crystals switch at far lower fields, by moving the walls between domains, if they don't break down first.", "Of three far references that were found, DFT was given only the two that a learned potential, PET-OMat, chose after relaxing each itself. No value here is the potential's.", "References were sought only in the crystal's primitive cell. An antipolar order that needs a larger cell wasn't tried, and could lie far lower, even below the crystal.", "The values leave out spin–orbit coupling.", "The remaining notes are on the crystal's structure and ground state.", "The gap of a halide in r²SCAN is typically 25 to 35% too narrow, by our tests.", "With spin–orbit coupling a gap in r²SCAN is usually too narrow, so it needn't be nearer the real one than the gap without."], "caution": "Some of these results are doubtful; see the notes after them.", "structure": {"cell": {"a": 8.529, "b": 6.189, "c": 8.615}, "sites": [["Rb", "4a", 0.2096, 0.0343, 0], ["I", "4a", 0.0046, 0.4452, 0.2792], ["O", "4a", 0.034, 0.6335, 0.9747], ["O", "4a", 0.2028, 0.3569, 0.2571], ["F", "4a", 0.0692, 0.852, 0.7052], ["F", "4a", 0.0725, 0.7412, 0.3491]], "relaxed_in": "r²SCAN", "starting_structure": "a calculated one from the Materials Project"}, "values": {"spontaneous_polarisation_μC_per_cm2": null, "switching_barrier_upper_bound_meV_per_atom": 98.0, "polar_well_depth_upper_bound_meV_per_atom": 98.0, "ideal_switching_field_upper_bound_MV_per_cm": 38.1, "polarisation_by_this_route_μC_per_cm2": 40.8, "its_components_along_the_axes_μC_per_cm2": {"c": 40.8}, "quanta_between_branches_μC_per_cm2": {"c": 30.4}, "shifts_along_the_polarisation_Å": {"Rb": -0.23, "I": 0.02, "O1": -0.45, "O2": -0.17, "F1": -0.62, "F2": 0.62}, "reference_band_gap_eV": 2.49, "reference_energy_above_the_crystal_meV_per_atom": 98.0, "reference_structure": {"space_group": "Pbcm", "cell": {"a": 6.086, "b": 9.11, "c": 8.059}, "sites": [["Rb", "4c", 0.4679, 0.25, 0], ["I", "4d", 0.0131, 0.0042, 0.25], ["O", "4a", 0, 0, 0], ["O", "4d", 0.1331, 0.1814, 0.25], ["F", "4d", 0.2913, 0.5925, 0.25], ["F", "4d", 0.3237, 0.9188, 0.25]]}}, "ground_state": {"method": "r²SCAN", "program": "dft", "energy_above_hull_meV_per_atom": 0, "magnetic_order": "none"}, "notes_on_the_results": {"notes": ["Those differ slightly, which adds to the error of any difference between the runs, and can by itself fail a check.", "The polarisation is given as this route's and not as the crystal's, since the route breaks covalent bonds of I and O, and so doesn't show that a field could reverse the crystal.", "The shifts of the crystal's sites run from the reference to the crystal, and are measured from the mean of the F atoms. The largest shift in any direction is 0.99 Å, of O.", "The path has a gap at every point that was calculated.", "Another reference, in space group Pbcm, lies 205 meV per atom above the crystal. It gives no polarisation, since it has no gap, or one under 0.15 eV, in r²SCAN (whose gaps are usually too narrow).", "Another reference, in space group Pbcm, lies 368 meV per atom above the crystal. It gives no polarisation, since the electrons' state and its Berry phase couldn't be followed smoothly to it.", "The search went on to far references, which take a large shear, or a shift of over 1.2 Å for some atom or 0.56 Å as a root mean square. Their paths' values are printed only for comparison, since a real crystal may well not switch by so long a route.", "A far one, in space group Pcca, lies 122 meV per atom above the crystal. Its unrelaxed path's barrier is 122 meV per atom, and it carries 40.8 μC/cm².", "A far one, in space group P4/nmm, lies 241 meV per atom above the crystal. Its unrelaxed path's barrier is 241 meV per atom, and it carries 40.8 μC/cm².", "References in which each separate covalent group keeps its own atoms were tried too."]}, "run_times": {"this_property": ["r²SCAN relaxation, 10 runs (24 atoms): from 8 s (24 k-points, 2 steps) to 24 s (48 k-points, 12 steps) on 16 vCPUs (AMD EPYC), summing to 2.7 min.", "r²SCAN single point, 2 runs: 15 s (12 atoms, 192 k-points) and 25 s (24 atoms, 96 k-points) on 4 vCPUs (AMD EPYC).", "r²SCAN single point, 2 runs (24 atoms): 10 s (96 k-points) and 12 s (90 k-points) on 16 vCPUs (AMD EPYC).", "r²SCAN relaxation, 2 runs (24 atoms, 24 k-points): 30 s (2 steps) and 1.7 min (13 steps) on 4 vCPUs (Intel Xeon).", "r²SCAN single point (24 atoms, 90 k-points): 47 s on 4 vCPUs (Intel Xeon).", "r²SCAN single point with band energies, 4 runs: from 9 s (24 atoms, 24 k-points, bands at 16 k-points) to 15 s (24 atoms, 24 k-points, bands at 57 k-points) on 16 vCPUs (AMD EPYC), summing to 49 s.", "r²SCAN single point with band energies, 3 runs: from 10 s (12 atoms, 96 k-points, bands at 8 k-points) to 29 s (24 atoms, 24 k-points, bands at 16 k-points) on 4 vCPUs (AMD EPYC), summing to 54 s.", "r²SCAN single point with Berry-phase polarisation, 7 runs (24 atoms, 96 k-points): 11 to 22 s each on 16 vCPUs (AMD EPYC), summing to 2.0 min.", "r²SCAN single point with Berry-phase polarisation, 22 runs (24 atoms): from 32 s (48 k-points) to 51 s (80 k-points) on 4 vCPUs (AMD EPYC), summing to 15 min.", "r²SCAN single point with band energies, 3 runs (24 atoms, 24 k-points): from 28 s (bands at 13 k-points) to 58 s (bands at 7 k-points) on 4 vCPUs (Intel Xeon), summing to 2.3 min.", "r²SCAN single point with Berry-phase polarisation, 19 runs (24 atoms, 80 k-points): 2.3 to 5.2 min each on 4 vCPUs (Intel Xeon), summing to 62 min.", "The learned potential PET-OMat, screening of polarisation-switching paths (24 atoms, 3 paths): 29 s on 4 vCPUs (AMD EPYC).", "Together these used 7.2 vCPU-hours."]}}